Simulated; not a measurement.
{"fragment": "RhO(MeCp)", "formula": "RhC6H7O", "abbreviations": {"MeCp": "methylcyclopentadienyl, C6H7"}, "face": "Rh(100)", "about": "Part of a network of reactions for the thermal atomic layer deposition of Rh on itself. The slab was cut from the crystal at rev-vdW-DF2's lattice (a = 3.811 Å), and is 7.6 Å thick, with its lowest 60% of atoms held. In rev-vdW-DF2 its surface energy is 14% above that of the lowest face that was tried, (111). In rev-vdW-DF2's tests of this slab with Cl, CO and an adatom, a finer k-mesh than the energies' moved an energy of adsorption by up to 0.01 eV (0.6%), a wider cell (where the site was the same) by 0.007 eV (0.4%), and more held layers by 0.02 eV (1.1%), where the percentages are of those energies' mean size.", "method": "Plane-wave PAW DFT. rev-vdW-DF2 made the structures and vibrations, from starts that learned potentials proposed, and r²SCAN+rVV10, optB88-vdW and RPBE are single points on those structures. optB88-vdW is close kin to rev-vdW-DF2, so their agreement shows little, and RPBE has no dispersion, so it binds large fragments too weakly. A star marks what is adsorbed. Each fragment is alone in its cell on a clean face, where a film that grows is crowded and rough. Energies are electronic, with no zero-point energy unless they say so. The slab is Rh80, with its lowest 48 atoms held, in a cell of 1.16 nm² by 25 Å, with a dipole correction. Its k-mesh is 2×2 shifted for structures and 3×3 for energies, which are extrapolated from a Gaussian smearing of 0.2 eV. Each energy had a search for lower electronic states. rev-vdW-DF2's also tested for a magnet, and the other methods have spin only where it found one. Free molecules and solids were relaxed in rev-vdW-DF2 too, in cells and meshes of their own, and each method has one cutoff for them and the slab. Atoms count as bonded within 1.22 times the sum of their covalent radii plus 0.1 Å, and hollows of different stacking aren't told apart. Wavenumbers are with the slab held still, so by the reduced mass the stretch of a bond to one of its atoms is too low, by up to about half where that atom is much the lighter.", "search": "The learned potential PET-MAD relaxed 112 starts, which were made by docking it at random sites. It then tried 96 changes to the lowest. Another learned potential relaxed 144 more starts. DFT relaxed 6 of the proposed structures. Its state came from none of those searches' starts, but from a second search or a saddle's descent.", "known_errors": ["Against 9 binding energies of H, O and small molecules on Ru, Rh and Ir, derived from measurements, the mean absolute error was 0.33 eV (29% of the mean size) in rev-vdW-DF2, 0.49 (43%) in r²SCAN+rVV10, 0.33 (29%) in optB88-vdW and 0.29 (25%) in RPBE. In rev-vdW-DF2, all of them were too strong. RPBE's error is mostly that of NH₃ and two alkanes, which it binds too weakly or not at all. In rev-vdW-DF2, 7 differences between them of over 0.2 eV (0.61 on average) were 25% off, and 100% had the right sign. So rev-vdW-DF2 missed our pass mark (0.2 eV and 25%, with differences under 50% off and 85% right in sign). Trends between faces are barely tested. No measured case had a halogen, a precursor or a large ligand, or was on Mo or a compound.", "In all 26 whole reactions that were checked against tabulated enthalpies (of metal halides, carbonyls and RuO₄), all four methods put the way from the gaseous precursor to the film too far uphill, by a mean 1.6 to 1.9 eV a molecule (47% to 57% of the mean size). Their spread doesn't show this error, and how it's shared among the steps is unknown.", "A random 75 early fragments were searched again, about three times as hard and from another seed. In rev-vdW-DF2 that found a state over 0.1 eV lower (3% of a mean formation energy) in 6 of them, by at most 0.8 eV. The larger ones among them had had about 50 to 65 starts on PET-MAD, where later ones have 112."], "first_starts_that_became_something_else_on_PET-MAD": {"Rh(cyclo[C(CH3)(O)CHCHCHCH])*": 2, "RhO(cyclo[C(CH3)CCHCHCH])* + H*": 2, "Rh(MeCp)* + O*": 1}, "formation_energy_eV": {"reaction": "Rh(solid) + 6 CH4(g) + H2O(g) → RhO(MeCp)* + 9.5 H2(g)", "rev-vdW-DF2": 5.05, "r²SCAN+rVV10": 5.52, "optB88-vdW": 5.03, "RPBE": 7.63, "range": "2.60 eV, 45% of their mean size (0.49 eV without RPBE)", "signs": "agree"}, "in_rev-vdW-DF2": {"bonded": "Rh to 4 Rh; C to 1 Rh (×5); O to 1 Rh", "bonds_to_the_slab_Å": {"Rh1–Rh(s)": [2.57, 2.65, 2.66, 2.73], "C6–Rh(s)": [2.25], "C7–Rh(s)": [2.29], "C9–Rh(s)": [2.13], "C11–Rh(s)": [2.09], "C13–Rh(s)": [2.13], "O15–Rh(s)": [1.89]}, "own_bonds_Å": {"C2–C6": 1.5, "C6–C7": 1.44, "C7–C9": 1.46, "C9–C11": 1.49, "Rh1–H12": 1.96, "C11–H12": 1.15, "C6–C13": 1.48, "C11–C13": 1.5, "Rh1–O15": 1.85}, "bader_charge_e": -0.6, "bader_charges_e": {"Rh1": 0.34, "C2": 0.03, "C6": -0.06, "C7": -0.1, "C9": -0.09, "C11": -0.12, "C13": -0.09, "O15": -0.71}, "work_function_eV": {"clean": 5.37, "with_it": 4.59}, "d_band_centre_of_the_bonded_atoms_when_clean_eV": -1.69, "largest_move_of_a_slab_atom_Å": 0.14, "wavenumbers_cm-1": "58 79 90 112 124 154 163 176 187 286 306 384 404 475 557 583 591 616 740 766 797 832 846 885 898 946 988 996 1066 1114 1142 1213 1257 1273 1348 1370 1415 1419 2438 2896 2943 3000 3023 3044 3090", "poses_and_their_eV_above_it_on_the_structures_mesh": [["Rh to 4 Rh; C to 1 Rh (×5); O to 1 Rh", 0.0], ["Rh to 4 Rh; C to 1 Rh (×4); O to 2 Rh", 0.09], ["Rh to 4 Rh; C to 1 Rh (×3); O to 2 Rh", 0.27], ["Rh to 4 Rh; O to 2 Rh", 0.27]], "structure_Å": "Rh1 0.00 0.00 1.84; C2 -3.21 5.19 2.91; H3 -2.56 5.99 2.52; H4 -4.26 5.53 2.84; H5 -2.96 5.05 3.98; C6 -3.00 3.90 2.17; C7 -3.96 2.83 2.13; H8 -4.98 2.93 2.53; C9 -3.28 1.54 2.03; H10 -3.66 0.66 2.55; C11 -1.82 1.82 1.98; H12 -1.19 1.25 2.76; C13 -1.65 3.30 2.03; H14 -0.81 3.74 2.58; O15 1.29 -1.32 1.98; Rh(s) 1.49 -1.50 0.11; Rh(s) 1.44 1.30 0.03; Rh(s) -1.31 -1.46 0.03; Rh(s) -1.30 1.29 0.03; Rh(s) -3.97 3.96 0.14; Rh(s) -3.96 1.24 0.04; Rh(s) -1.25 3.94 0.04"}, "run_times": ["a search for a fragment's poses with the learned potential PET-MAD (95 atoms): 665 s on 16 vCPUs (AMD EPYC).", "relaxations with a learned potential, and not DFT (95 atoms): 26 s on one shared H100.", "rev-vdW-DF2 relaxation of a slab, 7 runs (80 to 95 atoms): 67 to 688 s each on 16 vCPUs (AMD EPYC, Intel Xeon).", "rev-vdW-DF2 single point on a slab, with a search for lower electronic states, 4 runs (80 to 95 atoms): 36 to 805 s each on 16 vCPUs (AMD EPYC, Intel Xeon).", "r²SCAN+rVV10 single point on a slab, with a search for lower electronic states, 2 runs (80 to 95 atoms): 157 to 207 s each on 16 vCPUs (AMD EPYC).", "optB88-vdW single point on a slab, with a search for lower electronic states, 2 runs (80 to 95 atoms): 67 to 129 s each on 16 vCPUs (AMD EPYC, Intel Xeon).", "RPBE single point on a slab, with a search for lower electronic states, 2 runs (80 to 95 atoms): 113 to 153 s each on 16 vCPUs (Intel Xeon).", "rev-vdW-DF2 force constants of an adsorbate by finite differences in the DFT code, 3 runs (95 atoms): 900 to 1,803 s each on 16 vCPUs (AMD EPYC, Intel Xeon)."]}